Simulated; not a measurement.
{"material": "A free film of wurtzite (P6₃mc) AlN with (0001) faces, 5 layers of cations thick, at its crystal's own lattice, bare", "series": ["A free film of wurtzite (P6₃mc) AlN with (0001) faces, at its crystal's own lattice, bare. What changes is the thickness.", "A free film of a compound in the phase wurtzite (P6₃mc) with (0001) faces, 5 layers of cations thick, at its crystal's own lattice, bare. What changes is the compound."], "method": "Plane-wave PAW DFT in VASP 6.6.1, with static nuclei and a 600 eV cutoff, on a neutral periodic film of Al5N5 with 14 Å of vacuum and a dipole correction. It was cut from the crystal's r²SCAN+rVV10 structure (indexed on a cell of 3.102, 3.102 and 4.970 Å at 90.0°, 90.0° and 120.0°), with a face of 3.102 × 3.102 Å at 60.0°. Energies are on a 5×5 k-mesh. Levels are on a 4×4 one with Γ, which can miss a band's edge, and so are HSE06's energies, as differences from r²SCAN+rVV10's. One-shot HSE06 is HSE06's energy and levels on r²SCAN+rVV10's orbitals, without self-consistency. There is no vibrational energy, substrate or electrode. The learned potential PET-MAD, with an electrostatic term of ours, relaxed 245 arrangements of a face on 1 cut between the layers of cations, with the inside held, and then 21 whole films. It also relaxed 2 starts made from the forms that like films take at another thickness or strain, in a smaller cell or in a like compound. With steps from PET-MAD, r²SCAN+rVV10 relaxed 4 structures, and this is the lowest. The others ended +0.00, +0.00 and +0.00 eV from it. One that only DFT keeps may have little or no barrier against leaving its phase. No larger cell was searched, and no other phase unless this film or a like one fell into it. Every atom was free, with no symmetry. The other functionals' values are single points on that structure and on its crystal's. By our own marks, a film keeps its phase if at most a twentieth of its middle layers' bonds break, as few are new, and as vectors they lie within 0.28 Å of the crystal's on average. A bond that moves by over 1.2 Å counts as broken.", "known_errors": ["r²SCAN+rVV10's bare surface energies, as means over Wulff shapes, against 17 measured on oxides, nearly all by calorimetry on powders: 28% off on average (our mark is 25%), and 7 are too large in size; the changes between them are 79% off (mark 50%), and 37 of 49 go the right way. This missed our marks. The measurements disagree too: monoclinic ZrO2 has 3.45 J/m² by its heat of solution (Radha et al., 2009), and 1.93 by that of adsorbing water (Drazin and Castro, 2015).", "r²SCAN+rVV10's shifts of the outer atoms, against 18 from diffraction on TiO2, Al2O3, MgO and ZnO: 64% off on average (our mark is 40%), and 12 are too large in size; 16 of 18 have the right sign. This missed our marks.", "The crystals' ionisation energies in HSE06, one-shot or self-consistent, against 9 from photoemission on oxides and GaN: 7% off on average (our mark is 10%), and 3 are too large in size; the changes between them are 71% off (mark 50%), and 24 of 27 go the right way. This missed our marks.", "A search with twice the effort, from another seed, found a lower form, by over 0.02 J/m², in 0 of 40 bare films that keep their phase. The largest gain was 0.00 J/m², or 0% of their mean surface energy.", "The records give the forms so found, but a film with no such start may have missed as much.", "In PBEsol, Quantum ESPRESSO's energies for each area differ from VASP's by 1.1% on average, in 82 of our bare films.", "On average over the 39 of our bare AlN films that had both, one-shot HSE06 differs from self-consistent HSE06 by 0.2% in the energy for each area, +0.12 eV (+1.9%) in the ionisation energy and +0.01 eV (+0.3%) in the gap."], "doubts": ["Some of these results are doubtful; see the notes after them."], "thickness_at_the_crystal's_density_nm": 1.24, "r²SCAN+rVV10_phase": "Of the 8 bonds that its middle has as cut, it has broken 0, and it has made 2 new. As vectors they lie 0.51 Å from the crystal's. The coordination there is 3.5. So it has left its phase, as it was cut. Of the compound's crystals that we calculated, each turned and strained to fit, the nearest to its middle is layered hexagonal (P6₃/mmc), with the atoms a root-mean-square 0.01 Å off, and the next is wurtzite (P6₃mc), at 0.29 Å.", "energies": {"about": "The film's energy over that of its crystal, for the area of its two faces, so it's their mean.", "excess_energy_J_per_m2": {"r²SCAN+rVV10": 2.894, "r²SCAN": 2.733, "PBEsol": 2.662, "LDA": 2.598, "one-shot HSE06": 2.623, "HSE06": 2.619, "spread_as_percent_of_the_main_value": 10}, "the_compound's_usual_phase": "wurtzite (P6₃mc)", "the_film's_energy_over_that_phase's_crystal_meV_per_cation": {"r²SCAN+rVV10": 601.9, "r²SCAN": 568.5, "PBEsol": 553.8, "LDA": 540.4, "one-shot HSE06": 545.7, "HSE06": 544.7}}, "r²SCAN+rVV10_stress": {"about": "The film's stress beyond its crystal's, as the mean of its two faces. It's positive where a face would shrink, and x is along the cell's first axis.", "excess_stress_N_per_m": {"xx": -16.25, "yy": -16.25, "xy": 0.0}}, "r²SCAN+rVV10_polarisation": {"the_crystal's_bound_charge_by_formal_charges": "0.71 e on each face of the cell (136 μC/cm²), positive on the top"}, "levels_eV": {"the_top's_vacuum_over_the_bottom's": {"r²SCAN+rVV10": -0.04, "r²SCAN": -0.04, "PBEsol": -0.04, "LDA": -0.04, "HSE06": -0.05}, "about_the_edges": "Against the vacuum beside each face. The film's own edges are its last filled and first empty levels, wherever in the film they lie.", "the_film's_own_edges": {"r²SCAN+rVV10": {"top": {"ionisation_energy": 5.48, "electron_affinity": 1.18}, "bottom": {"ionisation_energy": 5.52, "electron_affinity": 1.22}, "gap": 4.3}, "one-shot HSE06": {"top": {"ionisation_energy": 5.98, "electron_affinity": 1.1}, "bottom": {"ionisation_energy": 6.03, "electron_affinity": 1.14}, "gap": 4.88}, "HSE06": {"top": {"ionisation_energy": 5.88, "electron_affinity": 1.04}, "bottom": {"ionisation_energy": 5.93, "electron_affinity": 1.08}, "gap": 4.85}}}, "r²SCAN+rVV10_structure": {"about": "Coordinations are Hoppe's effective ones, with their weighted bond lengths. An anion's charge is Bader's, with its hydrogens'. A face's anions are those down to 1.2 Å under its outer layer of cations.", "space_group_within_0.05_A": "P-6m2", "its_cut_leaves_two_like_faces": false, "the_crystal": {"coordination": 4.0, "bond_A": 1.888, "bader_charge_e": 2.42, "anions": ["2 N on 4 cations at 1.89 Å, -2.42 e"]}, "layers_of_cations_from_the_top": {"coordination": [3.4, 3.4, 3.5, 3.4, 3.4], "bond_A": [1.811, 1.814, 1.818, 1.814, 1.811], "bader_charge_e": [2.41, 2.44, 2.44, 2.44, 2.41]}, "spacings_between_them_A": [2.117, 2.2, 2.2, 2.118], "their_changes_from_the_crystal's_percent": [-14.8, -11.5, -11.5, -14.8], "each_face's_anions_and_any_foreign_ones_inside": {"top": ["1 N on 3 cations at 1.79 Å, -2.40 e"], "bottom": ["1 N on 3 cations at 1.79 Å, -2.40 e"]}, "cell_A": [[3.102, 0.0, 0.0], [1.551, 2.686, 0.0], [0.0, 0.0, 22.8]], "fractional_positions": {"N": "0.3386 0.3355 0.6935; 0.6719 0.6691 0.5958; 0.3386 0.3355 0.5000; 0.6719 0.6691 0.4042; 0.3386 0.3355 0.3065", "Al": "0.6719 0.6689 0.6894; 0.3385 0.3357 0.5965; 0.6719 0.6688 0.5000; 0.3385 0.3357 0.4036; 0.6719 0.6689 0.3107"}}, "notes_on_the_results": {"doubts": ["This film has left the phase that it was cut from, so its values are those of what it became, and its energy for each area isn't that phase's surface energy. "]}, "run_times": ["a crystal's r²SCAN+rVV10 relaxation in VASP, with steps from PET-MAD, 4 runs (2 to 4 atoms): 84 to 162 s each on 8 vCPUs (AMD EPYC).", "a search of the faces with the learned potential PET-MAD, 2 runs (10 atoms): 70 to 91 s each on 16 vCPUs (AMD EPYC).", "a film's r²SCAN+rVV10 relaxation in VASP, with steps from PET-MAD, 8 runs (10 atoms): 236 to 2,393 s each on 8 vCPUs (AMD EPYC, Intel Xeon).", "relaxations with the learned potential PET-MAD (10 atoms): 26 s on 8 vCPUs (AMD EPYC).", "a film's single points in VASP, in r²SCAN+rVV10, r²SCAN, PBEsol and the LDA, with Bader's charges by critic2 (10 atoms): 244 s on 8 vCPUs (Intel Xeon).", "a film's one-shot HSE06 single point in VASP, after one in r²SCAN+rVV10 (10 atoms): 102 s on 8 vCPUs (Intel Xeon).", "a film's HSE06 single point in VASP, after one in r²SCAN+rVV10 (10 atoms): 172 s on 16 vCPUs (Intel Xeon).", "a crystal's single points in VASP, in r²SCAN+rVV10, r²SCAN, PBEsol and the LDA, with Bader's charges by critic2, 2 runs (4 atoms): 78 to 229 s each on 8 vCPUs (AMD EPYC).", "a crystal's one-shot HSE06 single point in VASP, after one in r²SCAN+rVV10, 2 runs (4 atoms): 40 to 73 s each on 8 vCPUs (AMD EPYC).", "a crystal's HSE06 single point in VASP, after one in r²SCAN+rVV10, 2 runs (4 atoms): 76 to 232 s each on 16 vCPUs (AMD EPYC, Intel Xeon).", "a crystal's r²SCAN+rVV10 relaxation in VASP, with steps from PET-MAD (8 atoms): 309 s on 16 vCPUs (AMD EPYC)."]}